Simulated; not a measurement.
{"formula": "AlTaO4", "space_group": "Pnc2", "property": "Seebeck coefficient against doping and temperature", "of": {"carriers": "holes"}, "method": {"name": "Boltzmann equation at a constant relaxation time, on r²SCAN's bands with spin–orbit coupling", "program": "The DFT code and BoltzTraP2 26.3.1", "known_error": "In our only tests with gaps over 1 eV in r²SCAN, on three oxides and TiCoSb, whose gaps reach 2.2 eV, it fell short of all 14 measured coefficients, typically by a third."}, "notes": ["BoltzTraP2 interpolated the bands from 224 k-points that symmetry leaves distinct, and misses further points near the edges by about 1 meV.", "Each mass is that of one parabolic band with as many holes and the same conductivity or Seebeck coefficient.", "The values without an axis are for grains of all orientations side by side.", "While one sign of carrier conducts, the coefficient depends on how the relaxation time changes with energy, and not on its length. The second set of values has scattering in proportion to the density of states, which in doped crystals missed measurements by more, nearly always falling short, and sometimes had the wrong sign.", "Doping only moves the Fermi level in the static crystal's bands, which is crude at 10²¹ per cm³. Phonon drag and polarons are left out, and whether the crystal can be so doped or so heated isn't calculated.", "The remaining notes are on the crystal's structure and ground state.", "In a wide-gap oxide of Ti, V, Nb, Ta, Mo or W, the gap in r²SCAN is typically 0 to 15% below the measured edge of absorption, by our tests."], "caution": "Some of these results are doubtful; see the notes after them.", "structure": {"cell": {"a": 4.836, "b": 4.583, "c": 5.467}, "sites": [["Al", "2a", 0, 0, 0], ["Ta", "2b", 0.5, 0, 0.3481], ["O", "4c", 0.1715, 0.2343, 0.271], ["O", "4c", 0.3202, 0.7166, 0.5442]], "relaxed_in": "r²SCAN", "starting_structure": "a calculated one from the Alexandria database"}, "values": {"net_doping_per_cm3": [1e+18, 1e+19, 1e+20, 1e+21], "seebeck_coefficient_microvolt_per_K": {"300 K": [631, 434, 241, 83], "600 K": [720, 522, 325, 143], "900 K": [772, 574, 377, 188]}, "seebeck_coefficient_with_scattering_by_density_of_states_microvolt_per_K": {"300 K": [576, 379, 192, 53], "600 K": [667, 469, 274, 96], "900 K": [715, 517, 319, 130]}, "seebeck_coefficient_by_axis_microvolt_per_K": {"a": {"300 K": [630, 433, 241, 88], "600 K": [726, 528, 332, 153], "900 K": [784, 586, 389, 202]}, "b": {"300 K": [650, 452, 261, 104], "600 K": [750, 551, 355, 169], "900 K": [808, 610, 412, 222]}, "c": {"300 K": [629, 431, 238, 78], "600 K": [713, 515, 318, 135], "900 K": [762, 563, 366, 176]}}, "conductivity_over_relaxation_time_1e18_per_ohm_m_s": {"300 K": [0.014, 0.14, 1.4, 13], "600 K": [0.013, 0.13, 1.2, 12], "900 K": [0.011, 0.11, 1.1, 10]}, "conductivity_over_relaxation_time_by_axis_1e18_per_ohm_m_s": {"a": {"300 K": [0.0079, 0.079, 0.78, 7.4], "600 K": [0.0074, 0.074, 0.74, 7.1], "900 K": [0.0069, 0.069, 0.68, 6.5]}, "b": {"300 K": [0.0037, 0.037, 0.38, 4.4], "600 K": [0.0042, 0.042, 0.42, 4.5], "900 K": [0.0043, 0.043, 0.43, 4.4]}, "c": {"300 K": [0.029, 0.29, 2.9, 26], "600 K": [0.026, 0.26, 2.6, 23], "900 K": [0.022, 0.22, 2.2, 20]}}, "fermi_level_below_the_valence_band_top_eV": {"300 K": [-0.12, -0.06, 0.0, 0.11], "600 K": [-0.31, -0.19, -0.06, 0.09], "900 K": [-0.51, -0.33, -0.15, 0.05]}, "conductivity_mass_in_electron_masses": {"300 K": [2.1, 2.1, 2.1, 2.2], "600 K": [2.2, 2.2, 2.3, 2.4], "900 K": [2.5, 2.5, 2.6, 2.7]}, "seebeck_mass_in_electron_masses": {"300 K": [2.9, 2.9, 2.9, 2.9], "600 K": [2.9, 2.9, 2.9, 2.9], "900 K": [2.9, 2.9, 2.9, 2.9]}, "highest_power_factor_over_relaxation_time_1e10_W_per_m_K2_s": {"300 K": 10, "600 K": 24, "900 K": 36}, "doping_at_that_power_factor_per_cm3": {"300 K": 4e+20, "600 K": 9e+20, "900 K": 1e+21}, "seebeck_coefficient_at_that_power_factor_microvolt_per_K": {"300 K": 138, "600 K": 154, "900 K": 188}, "gap_of_these_bands_eV": 4.05}, "ground_state": {"method": "r²SCAN", "program": "dft", "energy_above_hull_meV_per_atom": 40, "magnetic_order": "none"}, "notes_on_the_results": {"notes": ["The bands have a gap of 4.05 eV, against a gap of 4.15 eV without spin–orbit coupling.", "Within 0.3 eV of their top, the valence bands have maxima at Γ (one valley).", "The highest power factor is sought among the dopings of 10¹⁷ to 10²¹ per cm³ that give the coefficient the carriers' own sign, and leave the Fermi level within 0.5 eV of the gap. At 900 K it is still rising at one of those limits.", "The remaining notes are on the crystal's structure and ground state.", "The crystal lies 40 meV per atom above another structure of this formula, a measured one (COD 9004254) in space group Pbcn."]}, "run_times": {"this_property": ["r²SCAN+SOC single point with band energies, 3 runs (12 atoms, 96 k-points): from 9 s (bands at 4 k-points) to 20 s (bands at 197 k-points) on 16 vCPUs (Intel Xeon), summing to 48 s.", "BoltzTraP2, band interpolation and Boltzmann transport (12 atoms, 22 bands, 224 irreducible k-points): 10 s on 4 vCPUs (Intel Xeon).", "BoltzTraP2, band interpolation and search for valleys (12 atoms, 22 bands, 224 irreducible k-points): 4 s on 4 vCPUs (Intel Xeon).", "Together these used 14 vCPU-minutes."]}}